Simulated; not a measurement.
{"series": "W on La's site in different crystals", "what_changes": "the host, in order of its band gap", "about": "These values are gathered from the members' own records, and the series may have further members that aren't given here. A pair of members is compared in the methods that have both. The methods disagree on it if two put it in opposite orders, each by more than any stated margin, and it's otherwise too close to tell if one is within that margin. Signs are counted likewise. A percentage is null where the mean size is within the margin. Agreement between methods doesn't show that they're right.", "quantities": [{"quantity": "the donor level, at which it stops being positive, in eV below the conduction-band bottom", "methods_and_checks": ["Each member is one guest atom in a supercell at one k-point, corrected for the cell's size, and usually by a larger cell in r²SCAN, which in narrow gaps has four. With VASP its structures were searched for in PBEsol and relaxed in r²SCAN, with rVV10 where that is named. The hybrids HSE06 and DD-RSH-CAM, in our DFT code, start mainly from those and from each other's, and r²SCAN's levels are set against HSE06's band edges, so the three aren't independent. Spin–orbit coupling is left out. Where an element has several sites, members may be on different ones. A value that isn't settled is left out, and the members' own records have further doubts. On 104 measured levels r²SCAN was 14% of the gap off on average, which passed our mark. It missed on 3d metals on a site and in Ge. On 105 measured levels HSE06 was 13% of the gap off on average, which passed our mark. It missed on 3d metals on a site, on interstitials and in Ge. On 98 measured levels DD-RSH-CAM was 16% of the gap off on average, which passed our mark. It missed on 3d metals on a site, on interstitials, in Ge, on single acceptors, on interstitial hydrogen and on 3d metals. The tests of the method as it's run here weren't blind: the calculation, and our rules for which values count, were refined after results on those cases had been seen, though nothing was fitted to them. In earlier blind tests against measurement, all three passed our mark on hydrogen and missed it on single donors, and r²SCAN passed it on 3d metals and missed it on single acceptors. A level in the gap is never negative, so the tally of signs says nothing here."], "members": [{"member": "La2O3 (Ia-3)", "r²SCAN": 1.07, "HSE06": 0.93, "DD-RSH-CAM": 1.31}, {"member": "La2O3 (P-3m1)", "note": "It is (+2/0) in each method.", "r²SCAN": 1.62, "HSE06": 1.57, "DD-RSH-CAM": 1.92}, {"member": "LaAlO3 (R-3c)", "r²SCAN": 1.5, "HSE06": 1.57, "DD-RSH-CAM": 1.94}], "agreement": {"margin": 0.05, "all methods": {"on_each_member's_sign": {"agree": 3, "disagree": 0}, "on_each_pair's_order": {"agree": 2, "disagree": 0, "too_close_to_tell": 1}}, "HSE06 against r²SCAN": {"on_each_member's_sign": {"agree": 3, "disagree": 0}, "on_each_pair's_order": {"agree": 2, "disagree": 0, "too_close_to_tell": 1}, "mean_difference": -0.04, "mean_absolute_difference_as_percent_of_the_mean_size": 6.2, "mean_absolute_difference_in_changes_between_members_as_percent_of_their_mean_size": 38.2}, "DD-RSH-CAM against r²SCAN": {"on_each_member's_sign": {"agree": 3, "disagree": 0}, "on_each_pair's_order": {"agree": 2, "disagree": 0, "too_close_to_tell": 1}, "mean_difference": 0.327, "mean_absolute_difference_as_percent_of_the_mean_size": 23.4, "mean_absolute_difference_in_changes_between_members_as_percent_of_their_mean_size": 36.4}}}, {"quantity": "the acceptor level, at which it turns negative, in eV above the valence-band top", "methods_and_checks": ["Each member is one guest atom in a supercell at one k-point, corrected for the cell's size, and usually by a larger cell in r²SCAN, which in narrow gaps has four. With VASP its structures were searched for in PBEsol and relaxed in r²SCAN, with rVV10 where that is named. The hybrids HSE06 and DD-RSH-CAM, in our DFT code, start mainly from those and from each other's, and r²SCAN's levels are set against HSE06's band edges, so the three aren't independent. Spin–orbit coupling is left out. Where an element has several sites, members may be on different ones. A value that isn't settled is left out, and the members' own records have further doubts. On 104 measured levels r²SCAN was 14% of the gap off on average, which passed our mark. It missed on 3d metals on a site and in Ge. On 105 measured levels HSE06 was 13% of the gap off on average, which passed our mark. It missed on 3d metals on a site, on interstitials and in Ge. On 98 measured levels DD-RSH-CAM was 16% of the gap off on average, which passed our mark. It missed on 3d metals on a site, on interstitials, in Ge, on single acceptors, on interstitial hydrogen and on 3d metals. The tests of the method as it's run here weren't blind: the calculation, and our rules for which values count, were refined after results on those cases had been seen, though nothing was fitted to them. In earlier blind tests against measurement, all three passed our mark on hydrogen and missed it on single donors, and r²SCAN passed it on 3d metals and missed it on single acceptors. A level in the gap is never negative, so the tally of signs says nothing here."], "members": [{"member": "La2O3 (Ia-3)", "r²SCAN": 4.3, "HSE06": 4.39, "DD-RSH-CAM": 5.28}, {"member": "La2O3 (P-3m1)", "r²SCAN": 4.19, "HSE06": 4.27, "DD-RSH-CAM": 4.94}, {"member": "LaAlO3 (R-3c)", "r²SCAN": 4.72, "HSE06": 4.88, "DD-RSH-CAM": 5.75}], "agreement": {"margin": 0.05, "all methods": {"on_each_member's_sign": {"agree": 3, "disagree": 0}, "on_each_pair's_order": {"agree": 3, "disagree": 0}}, "HSE06 against r²SCAN": {"on_each_member's_sign": {"agree": 3, "disagree": 0}, "on_each_pair's_order": {"agree": 3, "disagree": 0}, "mean_difference": 0.11, "mean_absolute_difference_as_percent_of_the_mean_size": 2.5, "mean_absolute_difference_in_changes_between_members_as_percent_of_their_mean_size": 15.1}, "DD-RSH-CAM against r²SCAN": {"on_each_member's_sign": {"agree": 3, "disagree": 0}, "on_each_pair's_order": {"agree": 3, "disagree": 0}, "mean_difference": 0.92, "mean_absolute_difference_as_percent_of_the_mean_size": 20.9, "mean_absolute_difference_in_changes_between_members_as_percent_of_their_mean_size": 52.8}}}, {"quantity": "formation energy from the elements at 0 K, with the Fermi level in mid-gap, in eV", "methods_and_checks": ["The guest comes from its element at 0 K, and any atom that it replaces returns to its own, so no compound limits their chemical potentials. The Fermi level is in the middle of HSE06's gap, and each method has its own lowest charge there. The elements have r²SCAN's structures and magnetic orders in each method, but for weak moments and moves worth under 0.05 eV, and any change that r²SCAN found in a larger supercell is added in each. Unless it's noted otherwise, the r²SCAN and rev-vdW-DF2 values are VASP's, shifted by our DFT code's difference from it on single points in r²SCAN. The HSE06 value comes from the same code and supercells as its levels, with no dispersion forces. The rev-vdW-DF2 value comes from single points in VASP on r²SCAN's structures and spins, at each charge within 0.5 eV of the lowest in r²SCAN. HSE06's and rev-vdW-DF2's formation energies haven't been checked against measurements."], "members": [{"member": "La2O3 (Ia-3)", "note": "HSE06's value rests on elemental La and W, and a hybrid is poorly suited to a metal with partly filled d bands. The shift of VASP's values is 0.55 eV downwards.", "r²SCAN": 3.26, "HSE06": 3.41, "rev-vdW-DF2": 3.56}, {"member": "La2O3 (P-3m1)", "note": "HSE06's value rests on elemental La and W, and a hybrid is poorly suited to a metal with partly filled d bands. The shift of VASP's values is 0.53 eV downwards.", "r²SCAN": 4.08, "HSE06": 4.01, "rev-vdW-DF2": 4.43}, {"member": "LaAlO3 (R-3c)", "note": "HSE06's value rests on elemental La and W, and a hybrid is poorly suited to a metal with partly filled d bands. The shift of VASP's values is 0.29 eV downwards.", "r²SCAN": 8.12, "HSE06": 8.0, "rev-vdW-DF2": 8.18}], "agreement": {"margin": 0.1, "all methods": {"on_each_member's_sign": {"agree": 3, "disagree": 0}, "on_each_pair's_order": {"agree": 3, "disagree": 0}}, "HSE06 against r²SCAN": {"on_each_member's_sign": {"agree": 3, "disagree": 0}, "on_each_pair's_order": {"agree": 3, "disagree": 0}, "mean_difference": -0.0133, "mean_absolute_difference_as_percent_of_the_mean_size": 2.2, "mean_absolute_difference_in_changes_between_members_as_percent_of_their_mean_size": 5.6}, "rev-vdW-DF2 against r²SCAN": {"on_each_member's_sign": {"agree": 3, "disagree": 0}, "on_each_pair's_order": {"agree": 3, "disagree": 0}, "mean_difference": 0.237, "mean_absolute_difference_as_percent_of_the_mean_size": 4.6, "mean_absolute_difference_in_changes_between_members_as_percent_of_their_mean_size": 6.0}}}]}